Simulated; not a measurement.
{"formula": "InPO4", "space_group": "C222_1", "property": "Bader charges", "method": {"name": "r²SCAN, with Bader's analysis of the density", "program": "our DFT code", "known_error": "In our tests on over 100 crystals, our DFT code's and VASP's mean charges of an element differed by 0.01 e in the median, and by about 0.3 e at most, in perchlorates, where our DFT code's match a calculation with all the electrons."}, "notes": ["A Bader charge is not an oxidation state: in a salt it's usually smaller, and in an alloy it also counts how the atoms share the space.", "Our own script averages the atoms' charges, and gives any maximum of the density on a bond between two like atoms of a non-metal or metalloid to those atoms.", "The remaining notes are on the crystal's structure and ground state.", "The gap in r²SCAN is typically 20 to 30% too narrow, by our tests."], "caution": "The crystal's structure or ground state is in some doubt; see the notes after the results.", "structure": {"cell": {"a": 5.564, "b": 7.625, "c": 7.607}, "sites": [["In", "4b", 0, 0.1984, 0.25], ["P", "4a", 0.3915, 0, 0], ["O", "8c", -0.0474, 0.3337, 0.4826], ["O", "8c", 0.2386, 0.0064, 0.169]], "relaxed_in": "r²SCAN", "starting_structure": "a calculated one from the Alexandria database"}, "values": {"mean_charges_e": {"In": 2.06, "P": 3.88, "O": -1.49}, "mean_basin_volumes_Å3": {"In": 14.0, "P": 2.7, "O": 16.0}}, "ground_state": {"method": "r²SCAN", "program": "our DFT code", "energy_above_hull_meV_per_atom": 113, "magnetic_order": "none"}, "notes_on_the_results": {"notes": ["The remaining notes are on the crystal's structure and ground state.", "The crystal's relaxation moved far from the starting structure.", "The crystal lies 113 meV per atom above another structure of this formula, a measured one (COD 2310636) in space group Cmcm."]}, "run_times": {"this_property": ["Our DFT code, r²SCAN single point with Bader charges (12 atoms, 240 k-points): 44 s on 4 vCPUs (Intel Xeon)."]}}